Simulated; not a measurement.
{"property": "hyperfine couplings of a paramagnetic defect, as ESR and ENDOR would see them", "host": "crystalline InGaZnO₄, with Ga and Zn ordered in rows", "formula": "InGaZnO4", "defect": "Al on a site of Ga next to N on a site of O", "symbol": "Al_Ga–N_O", "charge": 2, "spin_S": "1/2", "lies_on": "site 1 of O's 4 kinds (2 Ga and 2 Zn at a mean 1.99 Å in the crystal)", "method": "Every coupling is calculated by DFT, and not measured, in the plane-wave PAW program VASP 6.6.1 (a patched build), with the tensors as in Szász, Hornos, Marsman and Gali (Phys. Rev. B 88, 075202). Each is under its method's name: the screened hybrid HSE06; DD-PBE0, an unscreened hybrid with a share of 1/ε∞ = 0.247 of exact exchange (with ε∞ from r²SCAN in our DFT code); the meta-GGA r²SCAN; or the GGA PBEsol. With less exact exchange a trapped carrier tends to spread further. The cell has 168 sites, on r²SCAN's lattice from our DFT code, with the Γ point alone, a cutoff of 405 eV and the PAW files Al_GW, Ga_d_GW, In_d, N, O and Zn_GW. The starting structure and the spin came from an earlier search over sites, shapes and spins, in r²SCAN and HSE06 in our DFT code. HSE06 relaxed it at that spin, aiming at forces under 0.05 eV/Å. Each method was then made self-consistent at that one structure and spin, from HSE06's orbitals. The contact term includes VASP's perturbative term for the core's polarisation at N and O, which VASP finds with a GGA's potential in every method. It leaves out the frozen core's polarisation at Al, Ga, In and Zn. The calculation is scalar-relativistic, with no spin–orbit coupling, and so has no g shift and no orbital term. It has no vibrations either. Nuclear spins, moments and abundances are from EasySpin's table, after Stone (IAEA INDC(NDS)-0658 and 0650). For Zn the quadrupole moment is from Stone's later table (INDC(NDS)-0833).", "lab_check": "For nuclei other than transition-metal guests' own, the method passed its check against 73 measured couplings of 45 centres: HSE06's median error in a coupling's size was 7%, with 65 within 30%. DD-PBE0's was 7%, r²SCAN's 10% and PBEsol's 19%. HSE06's median error in 16 measured quadrupole couplings' sizes was 8%, and 58 of 71 centres had the point group of their source's model. Signs weren't checked, and many of the measured values were read from abstracts or from others' tables. Another 8 measured centres have no finished calculation.", "known_error": "In tests in HSE06 on a few centres, the largest coupling of the atom with the most spin changed by up to 7% in a cell twice as large (5 centres, in SiC, AlN, Si₃N₄ and HfO₂), by up to 3% with a higher cutoff and finer grids (9 centres), and by under 1% when relaxed further (10). In the first two of those tests, weaker couplings changed by up to 11% and 6%. All of those were at the Γ point. For five more centres in smaller cells of InGaZnO₄, In₂O₃ and ZnO, three of them at a mean-value point, the higher cutoff and finer grids changed none by over 4%. In narrower gaps the spin reaches further, and the errors are larger: for Se⁺ in Si, in PBEsol, 512 sites on a mesh changed the nearest Si's coupling by about 20%, and a weaker one by over a factor of two. Each PAW file was tested on a few small radicals or free ions, against all-electron X2C in PySCF in the same functional, with the coupling's operator by our own code. Each isotope below has VASP's error in a for the worst test with s-like spin, and for the worst with pure p or d spin, whose a comes from polarisation alone, where there was such a test. Those errors are percentages of the all-electron HSE06 value, and a positive one lies on the side away from zero. With p or d spin, much of r²SCAN's and PBEsol's difference from HSE06 in a is this error in the core's treatment, so b and the atoms' spins compare the functionals more fairly. The field gradients weren't tested in that way. Quadrupole couplings of B, Zn, Ga, Ge and In may be somewhat off. Searching 61 defects again, with three times the random moves, found a lower state at 7 of their 183 stable charges (4%).", "definitions": "Couplings are for H = S·A·I, with the state's whole spin S, and include the sign of the isotope's magnetic moment. The isotropic part a is the contact term. The axial part b is half of the dipolar principal value of largest size, so an axial tensor has a + 2b along its axis and a − b across it. At g = 2, 28.0 MHz splits a line by 1 mT. Vzz is the electric field gradient's principal value of largest size, and η is |Vxx − Vyy|/|Vzz|. In the methods other than HSE06, b and Vzz are from the principal values whose axes lie nearest to HSE06's. An atom's spin is the net spin, in electrons, of all the space that is nearer to it than to any other atom, so a vacancy's is shared among its neighbours. The parts by angular momentum are those within its PAW sphere, which misses much of a diffuse orbital and can take in some of a neighbour's. Places are in Å from the defect's middle. They and the axes are in the Cartesian frame of the primitive cell below. A small v is a vacancy.", "notes": ["The quadrupole coupling of Al may be somewhat too small, through its PAW file."], "structure_in_HSE06": {"in_words": "One Al lies 0.44 Å from a 5-fold site of Ga, with 4 O at 1.76 to 2.04 Å and 1 N at 1.85 Å. One N lies 0.61 Å from a 4-fold site of O, with 1 O at 1.37 Å, 1 Al at 1.85 Å and 2 Zn at 2.11 to 2.12 Å. Those two atoms are 1.85 Å apart. Of the host's other atoms, these have drawn apart: O–In from 2.21 to 3.13 Å.", "atoms_as_element_x_y_z_spin": ["Al -0.75 -0.43 -0.33 0.00", "N 0.75 0.43 0.33 0.52", "O 0.10 0.06 1.47 0.34", "O -0.64 -2.17 -0.10 0.00", "O -2.20 0.54 -0.11 0.00", "O -0.55 -0.32 -2.12 0.00", "Zn 2.73 -0.32 0.25 0.04", "Zn 1.09 2.52 0.24 0.04", "O 1.14 2.58 2.22 0.01", "O 2.80 -0.31 2.23 0.01", "Zn -0.66 -2.33 -2.58 0.00", "Zn -2.36 0.59 -2.58 0.00", "Ga 1.02 0.59 -2.65 0.00", "In 1.20 0.69 3.30 0.00"]}, "spin_on_all_atoms_by_element": {"HSE06": {"Al": 0.0, "Ga": 0.0, "In": 0.0, "N": 0.52, "O": 0.41, "Zn": 0.07}, "DD-PBE0": {"Al": 0.0, "Ga": 0.0, "In": 0.0, "N": 0.52, "O": 0.41, "Zn": 0.07}, "r²SCAN": {"Al": 0.0, "Ga": 0.0, "In": 0.0, "N": 0.5, "O": 0.42, "Zn": 0.08}, "PBEsol": {"Al": 0.0, "Ga": 0.0, "In": 0.0, "N": 0.46, "O": 0.45, "Zn": 0.1}}, "isotopes": {"¹⁴N": {"I": "1", "γ/2π_MHz/T": 3.078, "Q_barn": 0.02044, "natural_abundance_percent": 99.632, "tests_on_radicals": {"with s-like spin": {"all_electron_a_in_HSE06_MHz": 127, "VASP's_error_percent": {"HSE06": 2, "r²SCAN": 13, "PBEsol": 5}}, "with pure p spin": {"all_electron_a_in_HSE06_MHz": 26.2, "VASP's_error_percent": {"HSE06": 6, "r²SCAN": 67, "PBEsol": 22}}, "VASP's_error_in_b_in_HSE06_percent": 3}}, "²⁷Al": {"I": "5/2", "γ/2π_MHz/T": 11.103, "Q_barn": 0.1466, "natural_abundance_percent": 100.0, "tests_on_radicals": {"with s-like spin": {"all_electron_a_in_HSE06_MHz": 640, "VASP's_error_percent": {"HSE06": -1, "r²SCAN": -5, "PBEsol": 0}}, "with pure p spin": {"all_electron_a_in_HSE06_MHz": -118, "VASP's_error_percent": {"HSE06": 4, "r²SCAN": 11, "PBEsol": -4}}, "VASP's_error_in_b_in_HSE06_percent": 0}}, "¹⁷O": {"I": "5/2", "γ/2π_MHz/T": -5.774, "Q_barn": -0.0256, "natural_abundance_percent": 0.038, "tests_on_radicals": {"with s-like spin": {"all_electron_a_in_HSE06_MHz": -275, "VASP's_error_percent": {"HSE06": 3, "r²SCAN": 15, "PBEsol": 6}}, "with pure p spin": {"all_electron_a_in_HSE06_MHz": -58.8, "VASP's_error_percent": {"HSE06": 5, "r²SCAN": 69, "PBEsol": 19}}, "VASP's_error_in_b_in_HSE06_percent": 2}}, "⁶⁷Zn": {"I": "5/2", "γ/2π_MHz/T": 2.669, "Q_barn": 0.122, "natural_abundance_percent": 4.1, "tests_on_radicals": {"with s-like spin": {"all_electron_a_in_HSE06_MHz": 577, "VASP's_error_percent": {"HSE06": -2, "r²SCAN": -1, "PBEsol": 0}}, "VASP's_error_in_b_in_HSE06_percent": 3}}, "¹¹⁵In": {"I": "9/2", "γ/2π_MHz/T": 9.386, "Q_barn": 0.77, "natural_abundance_percent": 95.71, "tests_on_radicals": {"with s-like spin": {"all_electron_a_in_HSE06_MHz": 3007, "VASP's_error_percent": {"HSE06": -3, "r²SCAN": 0, "PBEsol": 1}}, "with pure p spin": {"all_electron_a_in_HSE06_MHz": -489, "VASP's_error_percent": {"HSE06": -3, "r²SCAN": 2, "PBEsol": -2}}, "VASP's_error_in_b_in_HSE06_percent": 0}}, "⁶⁹Ga": {"I": "3/2", "γ/2π_MHz/T": 10.248, "Q_barn": 0.171, "natural_abundance_percent": 60.108, "tests_on_radicals": {"with s-like spin": {"all_electron_a_in_HSE06_MHz": 1783, "VASP's_error_percent": {"HSE06": -1, "r²SCAN": -3, "PBEsol": 0}}, "with pure p spin": {"all_electron_a_in_HSE06_MHz": -310, "VASP's_error_percent": {"HSE06": 22, "r²SCAN": 31, "PBEsol": 5}}, "VASP's_error_in_b_in_HSE06_percent": -2}}}, "about_the_shells": "No symmetry was imposed on the runs. The approximate point group has those of the crystal's operations that keep the nearby atoms within 0.07 Å (0.2 Å in a flexible network, if its bonds match), and the main spins and their couplings within 15%, in HSE06 or on a mesh if one was run. Spins and tensors are averaged over it, since the supercell and its k-point often have less symmetry than the defect. Where they split like nuclei by more than that, the group found is too low. A shell is the nuclei of one element that lie about as far from the defect's middle and whose principal values match within about 5% of the largest, by symmetry or by chance. Its values are their mean, and its place, neighbours and axis are those of one of them. Only the defect's own atoms, those with the most spin and the most strongly coupled are given, and none that lies nearly as close to the defect's image in the next cell. The values are for one frozen structure, whose spin can be gathered on fewer atoms than ESR finds. A real centre that hops or tunnels between like distortions shows their average, and one on another of the host's sites may differ.", "approximate_point_group": "Cs", "shells": [{"nucleus": "¹⁴N", "count": 1, "role": "the defect's own and the one with the most spin in HSE06", "place_Å": "0.75 0.43 0.33", "neighbours": "1 O at 1.37 Å, 1 Al at 1.85 Å and 2 Zn at 2.11 to 2.12 Å", "spin_on_each_atom": {"HSE06": 0.52, "DD-PBE0": 0.52, "r²SCAN": 0.503, "PBEsol": 0.456}, "spin_in_its_sphere_in_HSE06": {"s": 0.013, "p": 0.353}, "isotropic_a_MHz": {"HSE06": 18.0, "DD-PBE0": 17.6, "r²SCAN": 34.3, "PBEsol": 12.2}, "core's_part_of_a_in_HSE06_MHz": -27.6, "axial_b_MHz": {"HSE06": 28.2, "DD-PBE0": 28.2, "r²SCAN": 27.9, "PBEsol": 24.1}, "principal_values_in_HSE06_MHz": [74.4, -11.0, -9.57], "axis_of_b_in_HSE06": "-0.50 0.87 0.00", "quadrupole_coupling_eQVzz/h_MHz": {"HSE06": -6.44, "DD-PBE0": -6.44, "r²SCAN": -6.4, "PBEsol": -5.88}, "η_in_HSE06": 0.62}, {"nucleus": "²⁷Al", "count": 1, "role": "the defect's own", "place_Å": "-0.75 -0.43 -0.33", "from_the_nearest_atom_with_the_most_spin_Å": 1.85, "neighbours": "4 O at 1.76 to 2.04 Å and 1 N at 1.85 Å", "spin_on_each_atom": {"HSE06": 0.001, "DD-PBE0": 0.001, "r²SCAN": 0.0, "PBEsol": 0.002}, "spin_in_its_sphere_in_HSE06": {"s": -0.002, "p": -0.002}, "isotropic_a_MHz": {"HSE06": -15.0, "DD-PBE0": -15.0, "r²SCAN": -15.0, "PBEsol": -12.9}, "axial_b_MHz": {"HSE06": 0.9, "DD-PBE0": 0.9, "r²SCAN": 0.85, "PBEsol": 0.82}, "principal_values_in_HSE06_MHz": [-16.6, -15.1, -13.2], "quadrupole_coupling_eQVzz/h_MHz": {"HSE06": 6.8, "DD-PBE0": 6.81, "r²SCAN": 6.54, "PBEsol": 6.28}, "η_in_HSE06": 0.97}, {"nucleus": "¹⁷O", "count": 1, "place_Å": "0.10 0.06 1.47", "from_the_nearest_atom_with_the_most_spin_Å": 1.37, "neighbours": "1 N at 1.37 Å, 1 Al at 2.04 Å and 1 In at 2.23 Å", "spin_on_each_atom": {"HSE06": 0.34, "DD-PBE0": 0.34, "r²SCAN": 0.321, "PBEsol": 0.322}, "spin_in_its_sphere_in_HSE06": {"s": 0.006, "p": 0.281}, "isotropic_a_MHz": {"HSE06": -34.8, "DD-PBE0": -34.1, "r²SCAN": -48.2, "PBEsol": -14.9}, "core's_part_of_a_in_HSE06_MHz": 49.8, "axial_b_MHz": {"HSE06": -59.9, "DD-PBE0": -59.9, "r²SCAN": -55.8, "PBEsol": -53.7}, "principal_values_in_HSE06_MHz": [-155, 26.4, 23.8], "axis_of_b_in_HSE06": "-0.50 0.87 0.00", "quadrupole_coupling_eQVzz/h_MHz": {"HSE06": -10.7, "DD-PBE0": -10.7, "r²SCAN": -10.9, "PBEsol": -10.3}, "η_in_HSE06": 0.61}, {"nucleus": "⁶⁷Zn", "count": 2, "place_Å": "1.09 2.52 0.24", "from_the_nearest_atom_with_the_most_spin_Å": 2.12, "neighbours": "3 O at 1.97 to 1.98 Å and 1 N at 2.12 Å", "spin_on_each_atom": {"HSE06": 0.035, "DD-PBE0": 0.035, "r²SCAN": 0.04, "PBEsol": 0.045}, "spin_in_its_sphere_in_HSE06": {"s": 0.005, "p": 0.014, "d": 0.016}, "isotropic_a_MHz": {"HSE06": 18.7, "DD-PBE0": 18.9, "r²SCAN": 14.8, "PBEsol": 21.4}, "axial_b_MHz": {"HSE06": 4.63, "DD-PBE0": 4.65, "r²SCAN": 5.2, "PBEsol": 5.41}, "principal_values_in_HSE06_MHz": [28.0, 14.6, 13.6], "axis_of_b_in_HSE06": "0.26 0.96 0.06", "quadrupole_coupling_eQVzz/h_MHz": {"HSE06": 14.0, "DD-PBE0": 14.0, "r²SCAN": 14.0, "PBEsol": 13.5}, "η_in_HSE06": 0.42}, {"nucleus": "¹¹⁵In", "count": 1, "place_Å": "1.20 0.69 3.30", "from_the_nearest_atom_with_the_most_spin_Å": 3.02, "neighbours": "6 O at 2.13 to 2.23 Å", "spin_on_each_atom": {"HSE06": -0.001, "DD-PBE0": -0.001, "r²SCAN": -0.001, "PBEsol": 0.0}, "spin_in_its_sphere_in_HSE06": {"s": -0.001, "p": -0.002}, "isotropic_a_MHz": {"HSE06": -25.8, "DD-PBE0": -25.2, "r²SCAN": -31.9, "PBEsol": -29.0}, "axial_b_MHz": {"HSE06": -0.73, "DD-PBE0": -0.72, "r²SCAN": -0.83, "PBEsol": -0.58}, "principal_values_in_HSE06_MHz": [-27.3, -25.4, -24.8], "axis_of_b_in_HSE06": "0.66 0.38 0.64", "quadrupole_coupling_eQVzz/h_MHz": {"HSE06": 154, "DD-PBE0": 154, "r²SCAN": 145, "PBEsol": 145}, "η_in_HSE06": 0.44}, {"nucleus": "¹⁷O", "count": 2, "place_Å": "0.98 2.35 -2.08", "from_the_nearest_atom_with_the_most_spin_Å": 3.09, "neighbours": "2 Ga at 1.86 to 1.93 Å and 1 Zn at 2.06 Å", "spin_on_each_atom": {"HSE06": 0.01, "DD-PBE0": 0.01, "r²SCAN": 0.013, "PBEsol": 0.016}, "spin_in_its_sphere_in_HSE06": {"s": 0.001, "p": 0.009}, "isotropic_a_MHz": {"HSE06": -4.08, "DD-PBE0": -4.06, "r²SCAN": -4.89, "PBEsol": -4.43}, "core's_part_of_a_in_HSE06_MHz": 1.44, "axial_b_MHz": {"HSE06": -1.94, "DD-PBE0": -1.94, "r²SCAN": -2.38, "PBEsol": -2.75}, "principal_values_in_HSE06_MHz": [-7.95, -2.16, -2.12], "axis_of_b_in_HSE06": "-0.11 -0.36 0.93", "quadrupole_coupling_eQVzz/h_MHz": {"HSE06": 4.02, "DD-PBE0": 4.03, "r²SCAN": 3.88, "PBEsol": 3.8}, "η_in_HSE06": 0.81}, {"nucleus": "¹⁷O", "count": 2, "place_Å": "-0.64 3.37 -0.20", "from_the_nearest_atom_with_the_most_spin_Å": 3.29, "neighbours": "2 Ga at 1.87 to 2.17 Å and 2 Zn at 1.97 to 2.00 Å", "spin_on_each_atom": {"HSE06": 0.012, "DD-PBE0": 0.012, "r²SCAN": 0.015, "PBEsol": 0.017}, "spin_in_its_sphere_in_HSE06": {"p": 0.011}, "isotropic_a_MHz": {"HSE06": -3.16, "DD-PBE0": -3.13, "r²SCAN": -3.65, "PBEsol": -2.49}, "core's_part_of_a_in_HSE06_MHz": 1.8, "axial_b_MHz": {"HSE06": -2.33, "DD-PBE0": -2.32, "r²SCAN": -2.81, "PBEsol": -2.87}, "principal_values_in_HSE06_MHz": [-7.81, -0.86, -0.8], "axis_of_b_in_HSE06": "-0.50 0.85 -0.17", "quadrupole_coupling_eQVzz/h_MHz": {"HSE06": -2.57, "DD-PBE0": -2.57, "r²SCAN": -2.44, "PBEsol": -2.4}, "η_in_HSE06": 0.88}, {"nucleus": "⁶⁹Ga", "count": 2, "place_Å": "-0.62 3.39 -2.37", "from_the_nearest_atom_with_the_most_spin_Å": 4.23, "neighbours": "5 O at 1.87 to 2.17 Å", "spin_on_each_atom": {"HSE06": 0.0, "DD-PBE0": 0.0, "r²SCAN": 0.0, "PBEsol": 0.0}, "isotropic_a_MHz": {"HSE06": -2.31, "DD-PBE0": -2.3, "r²SCAN": -3.24, "PBEsol": -3.38}, "axial_b_MHz": {"HSE06": 0.2, "DD-PBE0": 0.2, "r²SCAN": 0.19, "PBEsol": 0.17}, "principal_values_in_HSE06_MHz": [-2.56, -2.46, -1.91], "axis_of_b_in_HSE06": "0.29 -0.67 0.68", "quadrupole_coupling_eQVzz/h_MHz": {"HSE06": -10.2, "DD-PBE0": -10.2, "r²SCAN": -9.8, "PBEsol": -9.36}, "η_in_HSE06": 0.74}], "agreement_between_methods": {"about": "Each is against HSE06. The overlap is 1 − Σ|s − s′|/Σ(|s| + |s′|) over all atoms, and is 1 where their spins are the same. The counts and the mean are over the shells above that have a principal value of 5 MHz or more in HSE06, and the mean is of the changes' sizes, in the principal value whose axis lies nearest to that of HSE06's largest. DD-PBE0 has nearly HSE06's share of exact exchange in this host, so their agreement is little test.", "DD-PBE0": {"overlap_of_the_atoms'_spins": 1.0, "shells_with_the_same_sign_of_a": "7 of 7", "same_strongest_shell": true, "mean_change_in_the_largest_principal_value_percent": 1}, "r²SCAN": {"overlap_of_the_atoms'_spins": 0.96, "shells_with_the_same_sign_of_a": "7 of 7", "same_strongest_shell": true, "mean_change_in_the_largest_principal_value_percent": 14}, "PBEsol": {"overlap_of_the_atoms'_spins": 0.92, "shells_with_the_same_sign_of_a": "7 of 7", "same_strongest_shell": true, "mean_change_in_the_largest_principal_value_percent": 15}}, "host_crystal": {"space_group": "P2/m", "primitive_cell_Å": ["6.6346 0.0248 0.0275", "-1.6479 2.8543 0.0000", "1.6985 0.9806 8.6074"], "supercell_matrix": [[-2, -3, 1], [0, 3, -1], [-1, -3, -1]], "nearest_image_Å": 13.2}, "run_times": ["a rough start in PBEsol or PBEsol+U, an HSE06 relaxation, and the couplings in HSE06 and then in the three other methods, in VASP (168 atoms): 9,083 s on 32 vCPUs (Intel Xeon)."]}